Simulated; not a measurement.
{"formula": "Y2ON", "space_group": "C2/c", "property": "relaxed structure and formation energy", "method": {"name": "r²SCAN", "program": "dft", "known_error": "On compounds other than oxides and halides in our tests, it missed measured formation enthalpies by 0.06 eV per atom and volumes by 1.6% on average. Its competing phases and elements may have used any of our builds. Put on one zero, their energies agreed within 0.13 meV per atom in nine of ten, but about one magnetic run in fifty ended in another state."}, "notes": ["A learned potential took the relaxation's first steps, and DFT finished it. No distortion of lower symmetry was looked for, except any that an order of spins or orbitals brings, so the crystal may be unstable against one.", "The hull is built from a list of measured and predicted phases of these elements, in the same method. Most of those were relaxed by a learned potential and then loosely by DFT, which in a few left the potential's cell as it was.", "In our tests the cohesive energies of 22 transition metals missed by 0.4 eV per atom on average, and a compound carries its elements' errors in proportion.", "The states at the Fermi level are averaged over about 0.1 eV.", "A label such as Y1 counts that element's sites, in the structure's order.", "The formation energy is relative to hcp Y (ferromagnetic in r²SCAN, unlike the real metal; the moments lower that metal by about 40 meV per Y atom), O₂ molecules and N₂ molecules."], "structure": {"cell": {"a": 6.845, "b": 13.691, "c": 5.931, "beta": 125.22}, "sites": [["Y", "8f", 0.2404, 0.0625, 0.2422], ["Y", "8f", 0.2458, 0.1875, 0.7417], ["O", "4e", 0, 0.4366, 0.25], ["O", "4e", 0, 0.6883, 0.25], ["N", "4e", 0, 0.1873, 0.25], ["N", "4e", 0, 0.9378, 0.25]], "relaxed_in": "r²SCAN", "before_relaxation": {"source": "a calculated one from the Alexandria database", "space_group": "C2/c", "cell": {"a": 6.887, "b": 13.801, "c": 5.967, "beta": 125.18}, "sites": [["Y", "8f", 0.2393, 0.0624, 0.2413], ["Y", "8f", 0.2453, 0.1875, 0.7406], ["O", "4e", 0, 0.4367, 0.25], ["O", "4e", 0, 0.6883, 0.25], ["N", "4e", 0, 0.1873, 0.25], ["N", "4e", 0, 0.9378, 0.25]]}}, "values": {"formation_energy_eV_per_atom": -2.587, "energy_above_hull_meV_per_atom": 30, "cohesive_energy_eV_per_atom": 6.55, "band_gap_eV": 0.0, "states_at_fermi_level_per_eV_per_atom": 0.22, "unenhanced_sommerfeld_coefficient_mJ_per_K2_per_mol_of_atoms": 0.52, "density_g_per_cm3": 6.08, "volume_Å3_per_atom": 14.19, "magnetic_order": "none", "dimensions_of_bonding": 3, "is_polar": false, "nearest_neighbours_Å": {"Y–N": 2.38, "Y–O": 2.41}, "neighbours": {"Y1": "3 N at 2.39 Å and 3 O at 2.46 Å [YN₃O₃ octahedron]", "Y2": "3 N (1 at 2.38 and 2 at 2.42 Å) and 3 O (2 at 2.41 and 1 at 2.46 Å) [YN₃O₃ octahedron]", "O1": "6 Y (2 at 2.41 and 4 at 2.46 Å)", "O2": "6 Y (2 at 2.41 and 4 at 2.46 Å)", "N1": "6 Y (2 at 2.38, 2 at 2.39 and 2 at 2.42 Å)", "N2": "6 Y (4 at 2.39 and 2 at 2.42 Å)"}, "shortest_distances_of_other_pairs_Å": {"Y–Y": 3.33}, "lowest_mixture_of_other_formulas": [{"formula": "Y6ON5", "space_group": "C2/m", "share_of_atoms": 0.6, "formation_energy_eV_per_atom": -2.211, "structure_is_from": "Alexandria"}, {"formula": "Y2O3", "space_group": "Ia-3", "share_of_atoms": 0.333, "formation_energy_eV_per_atom": -3.871, "structure_is_from": "the Materials Project"}, {"formula": "Y", "share_of_atoms": 0.067}], "energy_above_that_mixture_meV_per_atom": 30}, "notes_on_the_results": {"notes": ["Through its 3 O and 3 N, each Y shares edges with 12 Y, and corners with 6 Y (Y–N/O–Y 178 to 180°).", "Another structure of this formula, one from Alexandria in space group R-3m, lies 3 meV per atom below the crystal, which counts as a tie, and has nearly the same volume.", "No lower state came from starting with parallel spins."]}, "run_times": {"relaxation_and_ground_state": ["The learned potential PET-MAD, first guess at the structure, which DFT may not use (16 atoms): 14 s on 4 vCPUs (AMD EPYC).", "r²SCAN single point, 2 runs (16 atoms): 13 s (144 k-points, light settings) and 15 s (40 k-points, spin-polarised) on 4 vCPUs (AMD EPYC).", "r²SCAN single point, 3 runs (16 atoms): from 10 s (144 k-points, spin-polarised, light settings) to 14 s (384 k-points) on 16 vCPUs (AMD EPYC), summing to 36 s.", "r²SCAN relaxation, 2 runs (16 atoms): 15 s (189 k-points, 5 steps) and 20 s (384 k-points, 4 steps) on 16 vCPUs (AMD EPYC).", "r²SCAN single point with band energies (16 atoms, 192 k-points, bands at 293 k-points): 23 s on 16 vCPUs (AMD EPYC).", "Together these used 28 vCPU-minutes."]}}